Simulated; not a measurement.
{"material": "Pm-3m VRh₃(100) on Fm-3m Ni(100)", "family": "joints between two conductors", "design": {"substrate": "Ni", "film": "VRh3", "fit": 1}, "method": "One abrupt interface between two stoichiometric slabs in vacuum, at 0 K, with the film strained to the substrate. Indices are on the axes of each space group's standard setting. Each crystal was relaxed beforehand in r²SCAN+rVV10 in VASP. The learned potential PET-MAD ranked its faces and endings, and with D3 chose the arrangement, and but for magnetic metals and some other magnets set the film's thinning and inner displacements and each slab's far face, which DFT holds as they are. r²SCAN+rVV10 in our DFT code (PAW, 480 eV, dipole correction) relaxed up to 6 Å on each side of the interface, and the same atoms of each slab alone, for up to three pairs of endings. The values are those of the pair with the highest work of separation less the cost of its two cuts, which is the potential's less what the bare slabs gain in DFT.", "check_against_measurements": {"summary": "The works were compared with published values for 30 pairs. The 6 pairs of solid elements, whose values rest on estimated surface energies, were 0.27 J/m² off (root mean square), but the 24 of a metal on a carbide, nitride or boride, mostly measured as liquid drops and then raised by 28% (the median by which the solid metals' calculated surface energies exceed their liquids' measured surface tensions), were 1.3 J/m² too high on average, and their differences hardly beat predicting none (1.15 against 1.26 J/m²). The work functions of 41 faces, nearly all of elements, were 0.31 eV off, and 0.11 eV too low on average. Works between other compounds, and the distance, are unchecked. About a fifth of the library was added after this comparison: most of its magnets, ordered alloys and semimetals, every crystal of over 24 atoms, and those with Pr, Nd or a noble gas.", "properties": {"work of separation": {"bar": "missed, with an error in a change of 1.18 J/m², against a bar of 0.45 and 1.44 for predicting no change", "least_change_taken_as_resolved": "1.45 J/m²"}, "contact potential": {"bar": "missed, with an error in a change of 0.41 eV, against a bar of 0.30 and 0.82 for predicting no change", "least_change_taken_as_resolved": "0.45 eV"}}}, "warnings": ["Nothing tests how far the two crystals would react in time, or whether this interface could be grown. Other faces, endings or oxygen contents can give very different values."], "substrate": {"formula": "Ni", "space_group": "Fm-3m", "lattice_lengths_A": [3.469, 3.469, 3.469], "face": "(100)", "cells_in_the_ending": 1, "outer_planes_before_relaxing": "Ni, Ni at 1.7 Å", "bare_work_function_eV": 5.05}, "film": {"formula": "VRh3", "space_group": "Pm-3m", "lattice_lengths_A": [3.769, 3.769, 3.769], "face": "(100)", "cells_in_the_ending": 1, "outer_planes_before_relaxing": "VRh, Rh₂ at 1.9 Å", "on_the_relaxed_bare_face": "each element's outermost atom lies at a depth of 0.0 Å for Rh and 0.3 Å for V", "note": "The lattice lengths are the unstrained crystal's, and the bare levels the strained film's.", "bare_work_function_eV": 4.93}, "fit": "2 cells of VRh₃(100) on 5 of Ni(100), with [01-1] along [01-3], in 30.1 Å² and 67 atoms; the film is strained by +2.9% and +2.9% in the plane and −2.5% along its normal", "values": {"work_of_separation_J_per_m2": 4.95, "shortest_distance_across_A": 2.33, "contact_potential_eV": -0.12}, "standard_errors": {}, "definitions": {"work_of_separation_J_per_m2": "The energy to part the interface into two relaxed slabs, with the film still strained.", "shortest_distance_across_A": "The shortest distance between an atom of the substrate and one of the film.", "contact_potential_eV": "The film's work function less the substrate's, on the bare faces that join."}, "search": ["the learned potential PET-MAD, with D3's dispersion, relaxed 32 placings of 2 pairs of endings, and has a work of separation of 5.58 J/m² for this one", "VRh₃ ends, before relaxing and in one cell of its face, in VRh, Rh₂ at 1.9 Å", "in the search, ferromagnetic Ni kept its bulk's structure throughout"], "other_endings": ["in the same DFT with VRh₃ ending in Rh₂, VRh at 1.9 Å, which ranks 0.57 J/m² behind: contact potential −0.33 eV and work of separation 4.43 J/m², with a bare work function of 4.72 eV for VRh₃ and Rh–Ni nearest across (its joined cell's furthest atom, of Rh, moved 0.20 Å)"], "bonding": "shortest distance across 2.33 Å (V–Ni, the film's atom first); contacts within 1.17 times their covalent radii and 0.7 Å of both atoms' shortest: V–Ni 26.6 per nm² at 2.33–3.00 Å, Rh–Ni 26.6 per nm² at 2.38–2.89 Å", "structure": {"cell_A": [[2.453, 4.906, 0.0], [-4.906, 2.453, 0.0], [0.0, 0.0, 38.4]], "symbols": "Ni Ni Ni Ni Ni Ni Ni Ni Ni Ni Ni Ni Ni Ni Ni Ni Ni Ni Ni Ni Ni Ni Ni Ni Ni Ni Ni Ni Ni Ni Ni Ni Ni Ni Ni Rh Rh V Rh Rh Rh V Rh Rh Rh V Rh Rh Rh V Rh Rh Rh V Rh Rh Rh V Rh Rh Rh V Rh Rh Rh V Rh", "substrate_atoms": 35, "positions_from_the_learned_potential_A": [[-2.45, 2.45, 6.7], [-1.23, 3.68, 8.43], [-2.45, 2.45, 10.17], [-1.23, 3.68, 11.9], [-2.45, 2.45, 13.63], [-1.23, 3.68, 15.37], [-2.45, 2.45, 17.1], [-2.45, 4.91, 6.7], [-1.23, 6.13, 8.43], [-2.45, 4.91, 10.17], [-1.23, 6.13, 11.9], [-2.45, 4.91, 13.63], [-1.23, 6.13, 15.37], [-2.45, 4.91, 17.1], [0.0, 0.0, 6.7], [-3.68, 3.68, 8.43], [0.0, 0.0, 10.17], [-3.68, 3.68, 11.9], [0.0, 0.0, 13.63], [-3.68, 3.68, 15.37], [0.0, 0.0, 17.1], [0.0, 2.45, 6.7], [1.23, 3.68, 8.43], [0.0, 2.45, 10.17], [1.23, 3.68, 11.9], [0.0, 2.45, 13.63], [1.23, 3.68, 15.37], [0.0, 2.45, 17.1], [0.0, 4.91, 6.7], [-1.23, 1.23, 8.43], [0.0, 4.91, 10.17], [-1.23, 1.23, 11.9], [0.0, 4.91, 13.63], [-1.23, 1.23, 15.37], [0.0, 4.91, 17.1], [-2.45, 3.69, 31.7], [-1.23, 6.15, 31.7], [-4.29, 3.09, 30.1], [-1.84, 1.85, 29.99], [-2.46, 3.69, 28.15], [-1.23, 6.15, 28.15], [-4.29, 3.08, 26.37], [-1.84, 1.85, 26.37], [-2.45, 3.69, 24.53], [-1.23, 6.15, 24.53], [-4.28, 3.01, 22.7], [-1.91, 1.91, 22.7], [-2.45, 3.7, 20.83], [-1.23, 6.16, 20.76], [-3.97, 3.4, 18.95], [-1.52, 1.45, 19.0], [1.23, 4.92, 31.7], [-0.0, 2.47, 31.7], [-0.61, 4.31, 30.1], [-3.07, 5.53, 29.99], [1.22, 4.92, 28.15], [-0.0, 2.47, 28.15], [-0.62, 4.31, 26.37], [-3.07, 5.53, 26.37], [1.22, 4.92, 24.53], [-0.0, 2.47, 24.53], [-0.63, 4.36, 22.71], [-3.0, 5.48, 22.7], [1.22, 4.92, 21.1], [-0.01, 2.46, 20.97], [-0.93, 3.95, 18.94], [1.53, 3.45, 19.01]], "relaxed_positions_A": [[-2.45, 2.45, 6.7], [-1.23, 3.68, 8.43], [-2.45, 2.45, 10.17], [-1.23, 3.68, 11.9], [-2.45, 2.45, 13.63], [-1.21, 3.67, 15.34], [-2.52, 2.51, 17.06], [-2.45, 4.91, 6.7], [-1.23, 6.13, 8.43], [-2.45, 4.91, 10.17], [-1.23, 6.13, 11.9], [-2.46, 4.91, 13.63], [-1.23, 6.13, 15.36], [-2.38, 4.85, 17.05], [0.0, 0.0, 6.7], [-3.68, 3.68, 8.43], [0.0, 0.0, 10.17], [-3.68, 3.68, 11.9], [0.0, 0.0, 13.64], [-3.69, 3.69, 15.34], [-0.02, -0.02, 17.09], [0.0, 2.45, 6.7], [1.23, 3.68, 8.43], [0.0, 2.45, 10.17], [1.23, 3.68, 11.9], [-0.0, 2.45, 13.61], [1.21, 3.67, 15.36], [0.0, 2.45, 17.17], [0.0, 4.91, 6.7], [-1.23, 1.23, 8.43], [0.0, 4.91, 10.17], [-1.23, 1.23, 11.9], [-0.0, 4.9, 13.64], [-1.21, 1.24, 15.36], [0.02, 4.92, 17.09], [-2.45, 3.69, 31.73], [-1.23, 6.14, 31.73], [-4.29, 3.08, 30.12], [-1.84, 1.85, 30.01], [-2.46, 3.69, 28.17], [-1.23, 6.14, 28.17], [-4.29, 3.08, 26.39], [-1.84, 1.85, 26.39], [-2.45, 3.69, 24.55], [-1.23, 6.14, 24.55], [-4.31, 2.98, 22.73], [-1.91, 1.88, 22.72], [-2.45, 3.69, 20.88], [-1.23, 6.14, 20.75], [-4.04, 3.34, 19.05], [-1.55, 1.53, 18.99], [1.23, 4.91, 31.73], [-0.0, 2.46, 31.73], [-0.61, 4.31, 30.12], [-3.07, 5.53, 30.01], [1.22, 4.91, 28.17], [-0.0, 2.46, 28.17], [-0.61, 4.3, 26.39], [-3.07, 5.53, 26.39], [1.22, 4.92, 24.55], [-0.0, 2.46, 24.55], [-0.6, 4.39, 22.73], [-3.0, 5.5, 22.72], [1.22, 4.91, 21.04], [-0.0, 2.46, 20.98], [-0.87, 4.01, 19.04], [1.55, 3.38, 18.99]], "largest_force_eV_per_A": 0.077}, "run_times": ["structure search with the learned potential PET-MAD and D3 (67 atoms): 89 s on 16 vCPUs (Intel Xeon).", "r²SCAN+rVV10 relaxation of a slab in our DFT code, 5 runs (32 to 67 atoms): 92 to 2,273 s each on 16 vCPUs (Intel Xeon).", "r²SCAN+rVV10 single point of a slab in our DFT code, 5 runs (32 to 67 atoms): 45 to 1,267 s each on 16 vCPUs (AMD EPYC, Intel Xeon)."]}